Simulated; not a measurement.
{"series": "Mn adatoms at steps of Ti", "what_changes": "the step", "about": "These values are gathered from the members' own records, and the series may have further members that aren't given here. A pair of members is compared in the methods that have both. The methods disagree on it if two put it in opposite orders, each by more than any stated margin, and it's otherwise too close to tell if one is within that margin. Signs are counted likewise. A percentage is null where the mean size is within the margin. Agreement between methods doesn't show that they're right.", "quantities": [{"quantity": "energy at the step's foot, from the terrace, in eV", "methods_and_checks": ["Plane-wave PAW in the DFT code. Sites and paths were searched on a learned potential that was corrected to each member's first method, and were converged in every semilocal one, while any hybrid's values are single points. The steps lie only four to six rows apart, and wider terraces weren't tried. That, the slab's thinness and its k-mesh can each move a small value by a large part of itself. It is negative where the step's foot binds the adatom more strongly than the terrace does. It wasn't checked against measurements."], "members": [{"member": "a B step (with a triangular microfacet) of Ti(0001)", "note": "Its own record lists a doubt, and the adatom is only metastable on the surface.", "PBEsol": -0.932, "RPBE": -0.389}, {"member": "an A step (with a square microfacet) of Ti(0001)", "note": "Its own record lists a doubt, and the adatom is only metastable on the surface.", "PBEsol": -0.86, "RPBE": -0.494}], "agreement": {"margin": 0.02, "RPBE against PBEsol": {"on_each_member's_sign": {"agree": 2, "disagree": 0}, "on_each_pair's_order": {"agree": 0, "disagree": 1}, "mean_difference": 0.455, "mean_absolute_difference_as_percent_of_the_mean_size": 50.7, "mean_absolute_difference_in_changes_between_members_as_percent_of_their_mean_size": 245.8}}}, {"quantity": "adsorption energy at the step's foot, in eV", "methods_and_checks": ["Plane-wave PAW in the DFT code. Sites and paths were searched on a learned potential that was corrected to each member's first method, and were converged in every semilocal one, while any hybrid's values are single points. The steps lie only four to six rows apart, and wider terraces weren't tried. That, the slab's thinness and its k-mesh can each move a small value by a large part of itself. An adsorption energy is from the clean slab and the free atom, and is negative where the atom binds. Against 26 measured adsorption energies of metal atoms, nearly all on metals, r²SCAN+rVV10's median error is 26% (0.53 eV; always guessing the measured median gives 15%), and it binds too strongly in 21. That misses our mark of 10%."], "members": [{"member": "a B step (with a triangular microfacet) of Ti(0001)", "note": "Its own record lists a doubt, and the adatom is only metastable on the surface.", "PBEsol": -4.555, "RPBE": -3.12}, {"member": "an A step (with a square microfacet) of Ti(0001)", "note": "Its own record lists a doubt, and the adatom is only metastable on the surface.", "PBEsol": -4.412, "r²SCAN+rVV10": -3.62, "RPBE": -3.198}], "agreement": {"margin": 0.02, "all methods": {"on_each_member's_sign": {"agree": 2, "disagree": 0}, "on_each_pair's_order": {"agree": 0, "disagree": 1}}, "RPBE against PBEsol": {"on_each_member's_sign": {"agree": 2, "disagree": 0}, "on_each_pair's_order": {"agree": 0, "disagree": 1}, "mean_difference": 1.32, "mean_absolute_difference_as_percent_of_the_mean_size": 29.5, "mean_absolute_difference_in_changes_between_members_as_percent_of_their_mean_size": 154.5}}}]}